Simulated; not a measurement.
{"property": "capture of carriers at a defect's level", "host": "SiGe, ordered as zinc blende (the real alloy is random)", "formula": "SiGe", "space_group": "F-43m", "defect": "an interstitial Ge", "symbol": "Ge_i", "level": "(+2/+1)", "series": ["Capture at the levels of Ge_i in SiGe, ordered as zinc blende (the real alloy is random)", "Capture at the (+2/+1) level of Ge_i in SiGe, ordered as zinc blende (the real alloy is random), alone and with a neighbouring defect", "Capture at the (+2/+1) level of interstitials in SiGe, ordered as zinc blende (the real alloy is random)", "Capture at the (+2/+1) level of interstitial Ge, in several hosts"], "method": "Every value is calculated by DFT, and not measured, in our plane-wave PAW DFT code. Each is under its method's name: the screened hybrid HSE06; DD-r²SCAN, which is r²SCAN with a share of 1/ε∞ = 0.081 of unscreened exact exchange; the middle-range hybrid HISS; or plain r²SCAN, whose gap is too narrow. The cell has 216 sites, on r²SCAN's lattice, with a shifted 2×2×2 k-mesh and smooth cutoffs centred on 360 eV (HSE06 and HISS) and 390 eV (DD-r²SCAN and r²SCAN). The defect's runs and the band edges take large frozen cores for Ge. Each charge's start came from a search of many sites, shapes and spins in r²SCAN and HSE06. HSE06 relaxed those starts. To find two states that a downhill path joins, one charge's structure is then given the other charge and relaxed. Each method relaxed both states at those spins, and followed each along the line through the minima, with closed shells kept unpolarised. Lower electronic states were searched for at both minima's structures, and not at the other points. The points take a looser SCF tolerance than the default, which moved a test's energy by under 0.2 meV. Where the carrier leaves its orbital on the defect, the difference of the two curves is extended as a straight line. Levels have Kumagai and Oba's correction (Phys. Rev. B 89, 195205), and count from that method's own band edges. Cross-sections follow Alkauskas, Yan and Van de Walle (Phys. Rev. B 90, 075202), on each method's anharmonic curves. All take HSE06's electron–phonon coupling with the bands within 26 meV of the edge, uncorrected for the cell's charge, and a point charge's Sommerfeld factor at HSE06's harmonic mean mass. That analysis is by our own code. There is no spin–orbit coupling, dispersion term, vibrational entropy or narrowing of the gap by vibrations.", "lab_check": {"result": "This kind missed most of the marks that were set before it was compared with measurements. Only its levels passed. The figures are HSE06's, mostly for Si, Ge and GaN, and no gate oxide or silicon nitride was checked.", "levels": "Passed in HSE06 and DD-r²SCAN, and missed in the other two. 55 of 57 were found, and missed by 0.13 eV on average (10% of the gap), and by up to 0.67. DD-r²SCAN's missed by 0.13, HISS's by 0.18 and r²SCAN's by 0.28. Differences within a host missed by 0.14 eV, which is 90% of their mean size, though those over 0.2 eV had the right sign in 93% of pairs. The only three in oxides (Ga₂O₃ and ZnO) were all about 0.4 eV too shallow (34 to 71% of their depth). HSE06's gaps of GaN and AlN are 8% too narrow, and the other hybrids' 5 to 16% too wide. Oxides' gaps may be further off.", "relaxation_energies": "Missed. 20 were too large by 0.17 eV on average (53% of the measured mean), as an offset and not a factor, and the other hybrids' were larger still. In GaN about 0.07 eV of that comes from how the measured ones are defined. Changes within a host were good to 28%, and those over 0.1 eV had the right sign in 96% of pairs. Ten phonon energies were 37% too low, largely as they leave out the ions beyond the cell.", "light": "Missed. All 16 energies were too low, by 0.45 eV on average (17%; DD-r²SCAN's missed by 12% and HISS's by 11%) and by up to 1.3 in ZnO, though changes over 0.2 eV within a host all had the right sign. Ten widths in GaN were within 11% on average, but their order was unreliable.", "cross_sections": "Missed badly. 30 of 44 got a value. The 16 that release under three times their relaxation energy were off by a median factor of 10, and by up to 10⁵. The other 14 were off by a median factor of about 6,000, and by up to 10¹⁰ or more, nearly all too low, as were all 7 at attractive centres.", "barriers": "Missed. The cross-sections' own had a value for only 11, which missed by 0.02 eV on average, or as much as their size. Of the 16 classical barriers on the curves, 8 were under 0.1 eV, and the rest were 0.12 to 2.3 eV. So a high barrier or a small cross-section here doesn't show that the real capture is slow."}, "known_error": "A random sample, of 69 levels of 25 defects, was repeated in HSE06 in a cell about twice as large, at one k-point. In gaps over 2 eV the levels moved by 0.3% of the gap on average, the relaxation energies by 1.5% of their mean and the barriers by 5% of theirs. In narrower gaps those were 1.3%, 7% and 27%, the last mostly in a few cases. Cross-sections typically moved under twofold, but at worst by over 10⁵ (in Ge). By the later, fuller set of those repeats, about one in nine distances between the minima, and one in seven Huang–Rhys factors, moved by 10% or more. Searching 26 crossings in all coordinates changed their barriers by about 20% of their mean, and lowered 5 by over 0.1 eV. In a small cell, VASP's HSE06 repeated 172 sums of the two relaxation energies to 0.3% of their mean in the wider gaps, and to 0.5% in the narrower. In one more it ended in another electronic state, and was 55% higher. A barrier that rests on an extended curve is rough. Searching 47 defects again, with three times the random moves, found a state that was over 0.1 eV lower at 5 of their 154 stable charges (3%), all in oxides.", "definitions": "Q is the mass-weighted distance along the straight line from the higher charge's minimum (x = 0) to the lower's (x = 1). A charge's relaxation energy is its energy at the other's structure above its own minimum. Its phonon energy is from the cell's curvature along Q about that minimum, and its Huang–Rhys factor counts the phonons in its relaxation. A barrier on the curves is the least classical energy at which the two states meet, with the carrier at its band's edge. Tunnelling or a crossing off the line can make a real activation energy far lower, and a repulsive centre's field adds to it. Marcus's is (released − λ)²/4λ, for the mean relaxation energy λ, where the two are within twofold. A capture is inverted if it releases more than the final charge's relaxation energy. Light's energies are vertical ones, between the level and that band's edge. They're given where they lie in the gap and both charges keep the carrier on the defect, and don't show that it glows. A width is at half height, for a Gaussian. It takes one vibration along the line for all those in the cell, and so is narrower than they would give wherever soft and stiff ones both take part. A cross-section is for direct capture by many phonons alone, into one final structure, and is the coefficient over √(3kT/m), with the density-of-states mass. It leaves out capture through excited or hydrogen-like states, other vibrations, Auger capture and light, so a real one can be far larger. The carrier is taken to be in its band, though many oxides trap holes by themselves. A host's atom between the sites, with an empty site beside it, has sometimes just swung aside by about 1 Å, with its bonds whole. A small v is a vacancy.", "notes_with_values_in_HSE06_unless_they_name_another_method": ["Some of these results are doubtful; see the notes after them."], "band_gap_eV": {"HSE06": 1.09, "DD-r²SCAN": 1.1, "HISS": 1.35, "r²SCAN": 0.77}, "level_above_valence_band_eV": {"HSE06": 0.81, "DD-r²SCAN": 0.73, "HISS": 0.99, "r²SCAN": 0.54}, "distance_between_the_minima_u½Å": {"HSE06": 1.77, "DD-r²SCAN": 1.82, "HISS": 1.82, "r²SCAN": 1.53}, "longest_move_of_an_atom_Å": {"HSE06": 0.08, "DD-r²SCAN": 0.08, "HISS": 0.08, "r²SCAN": 0.07}, "states": [{"charge": 2, "net_spin_μB": 0, "structure_in_HSE06": "One Ge lies between the sites, with 4 Si at 2.53 Å and 6 Ge at 2.86 Å.", "relaxation_energy_eV": {"HSE06": 0.1, "DD-r²SCAN": 0.1, "HISS": 0.11, "r²SCAN": 0.07}, "phonon_energy_meV": {"HSE06": 16, "DD-r²SCAN": 16, "HISS": 17, "r²SCAN": 16}, "Huang_Rhys_factor": {"HSE06": 6.0, "DD-r²SCAN": 6.3, "HISS": 6.7, "r²SCAN": 4.5}}, {"charge": 1, "net_spin_μB": 1, "structure_in_HSE06": "One Ge lies between the sites, with 4 Si at 2.51 Å and 6 Ge at 2.83 to 2.94 Å.", "relaxation_energy_eV": {"HSE06": 0.08, "DD-r²SCAN": 0.08, "HISS": 0.1, "r²SCAN": 0.03}, "phonon_energy_meV": {"HSE06": 15, "DD-r²SCAN": 15, "HISS": 16, "r²SCAN": 14}, "Huang_Rhys_factor": {"HSE06": 5.0, "DD-r²SCAN": 5.5, "HISS": 6.1, "r²SCAN": 2.5}}], "electron_capture": {"reaction": "Ge_i(+2) + e⁻ → Ge_i(+1)", "centre": "attractive", "energy_released_eV": {"HSE06": 0.28, "DD-r²SCAN": 0.36, "HISS": 0.36, "r²SCAN": 0.23}, "barrier_rests_on_an_extended_curve_in": "HSE06, DD-r²SCAN and HISS", "barrier_on_the_curves_eV": {"HSE06": 0.23, "DD-r²SCAN": 0.35, "HISS": 0.23, "r²SCAN": "not found, as the level stops moving"}, "Marcus's_barrier_eV": {"HSE06": 0.11, "DD-r²SCAN": 0.2, "HISS": 0.15}, "emitted_light_eV": {"HSE06": 0.21, "DD-r²SCAN": 0.28, "HISS": 0.26, "r²SCAN": 0.2}, "its_width_at_0_K_eV": {"HSE06": 0.07, "DD-r²SCAN": 0.07, "HISS": 0.09}, "absorbed_light_that_frees_the_carrier_eV": {"HSE06": 0.38, "DD-r²SCAN": 0.47, "HISS": 0.48, "r²SCAN": 0.3}, "doubts_on_the_cross_section": "In HSE06 the capture releases over three times its relaxation energy, where one vibration gives far too little, and other routes usually take over. With the coupling at Ge_i(+2) instead, HSE06 gives 5e-19 cm². An attractive centre often captures much faster through its hydrogen-like states.", "direct_multiphonon_cross_section_at_300_K_cm²": {"HSE06": 4.4e-17, "DD-r²SCAN": 1.7e-18, "HISS": 2.6e-17}, "its_range_among_the_hybrids_in_decades": 1.4, "in_HSE06": {"coupling_eV_per_u½Å": 0.0037, "coupling_taken_at": "Ge_i(+1)", "Sommerfeld_factor_at_300_K": 13.0, "coefficient_at_300_K_cm³_per_s": 8.9e-10, "cross_section_cm²": {"150 K": 3.7e-18, "450 K": 1.6e-16}, "its_activation_energy_near_300_K_eV": 0.09}}, "hole_capture": {"reaction": "Ge_i(+1) + h⁺ → Ge_i(+2)", "centre": "repulsive", "energy_released_eV": {"HSE06": 0.81, "DD-r²SCAN": 0.73, "HISS": 0.99, "r²SCAN": 0.54}, "barrier_rests_on_an_extended_curve_in": "HSE06, HISS and r²SCAN", "barrier_on_the_curves_eV": {"HSE06": 1.85, "DD-r²SCAN": 1.37, "HISS": "over 2.5", "r²SCAN": 0.65}, "Marcus's_barrier_eV": {"HSE06": 1.52, "DD-r²SCAN": 1.1, "HISS": 1.82}, "emitted_light_eV": {"HSE06": 0.71, "DD-r²SCAN": 0.63, "HISS": 0.87, "r²SCAN": 0.47}, "its_width_at_0_K_eV": {"HSE06": 0.09, "DD-r²SCAN": 0.1, "HISS": 0.11, "r²SCAN": 0.09}, "absorbed_light_that_frees_the_carrier_eV": {"HSE06": 0.88, "DD-r²SCAN": 0.82, "HISS": 1.09, "r²SCAN": 0.57}, "doubts_on_the_cross_section": "In HSE06 the capture releases over three times its relaxation energy, where one vibration gives far too little, and other routes usually take over.", "direct_multiphonon_cross_section_at_300_K_cm²": {"HSE06": "under 1e-24", "DD-r²SCAN": "under 1e-24", "HISS": "under 1e-24", "r²SCAN": 1.6e-23}, "in_HSE06": {"coupling_eV_per_u½Å": 0.0078, "coupling_taken_at": "Ge_i(+2)", "Sommerfeld_factor_at_300_K": 0.082}}, "agreement_between_methods": {"the_level_lies": {"in the gap's upper half": "HSE06, DD-r²SCAN, HISS and r²SCAN"}, "the_lower_barrier_on_the_curves_is": {"the electron's": "HSE06, DD-r²SCAN and HISS"}, "the_electron's_capture_is": {"inverted": "HSE06, DD-r²SCAN, HISS and r²SCAN"}, "the_hole's_capture_is": {"inverted": "HSE06, DD-r²SCAN, HISS and r²SCAN"}, "range_of_λ_among_the_hybrids_as_percent_of_its_mean": 22}, "atoms_in_HSE06": {"orbital_that_takes_the_carrier": "By Löwdin's projections at x = 0.5 and one k-point, which can make like atoms differ, it has 24% on Ge1 (mostly p), and 14% on the half of the atoms that is furthest from the defect.", "bonds_and_near_distances_that_change_most_Å_from_+2_to_+1": ["Ge2–Ge1 2.860 → 2.939", "Ge7–Ge1 2.861 → 2.939", "Ge3–Ge1 2.861 → 2.825", "Ge6–Ge1 2.861 → 2.827", "Ge4–Ge1 2.861 → 2.829", "Ge2–Si2 2.496 → 2.465"], "columns": "atom | place at x = 0, in Å from the defect's middle | move to x = 1, in Å | moments at x = 0 and 1, in μB", "nearest_atoms": ["Ge1 | 0.00 0.00 0.00 | 0.00 0.00 0.00 | 0.00 0.19", "Si1 | -1.46 -1.46 -1.46 | 0.04 0.04 -0.04 | 0.00 0.03", "Si2 | 1.46 1.46 -1.46 | -0.04 -0.04 -0.04 | 0.00 0.03", "Si3 | -1.46 1.46 1.46 | 0.04 -0.04 0.04 | 0.00 0.03", "Si4 | 1.46 -1.46 1.46 | -0.04 0.04 0.04 | 0.00 0.03", "Ge2 | 0.00 0.00 -2.86 | 0.00 0.00 -0.08 | 0.00 0.06", "Ge3 | 0.00 -2.86 0.00 | 0.00 0.03 0.00 | 0.00 0.01", "Ge4 | -2.86 0.00 0.00 | 0.03 0.00 0.00 | 0.00 0.01", "Ge5 | 0.00 2.86 0.00 | 0.00 -0.03 0.00 | 0.00 0.01", "Ge6 | 2.86 0.00 0.00 | -0.03 0.00 0.00 | 0.00 0.01", "Ge7 | 0.00 0.00 2.86 | 0.00 0.00 0.08 | 0.00 0.06"]}, "curves_in_HSE06": {"columns": "x | Q in u½Å | the cell's energy in eV above its own minimum, of Ge_i(+2) | of Ge_i(+1). Brackets mark a point that the curve leaves out, as one charge's electrons are changing their state there or before it, and a dash one that wasn't obtained.", "points": ["-5.06 | -8.96 | 2.601 | –", "-3.72 | -6.60 | 1.402 | –", "-2.45 | -4.35 | 0.604 | –", "-1.20 | -2.12 | 0.143 | (0.181)", "0.00 | 0.00 | 0.000 | 0.076", "0.25 | 0.44 | 0.006 | 0.044", "0.50 | 0.89 | 0.024 | 0.020", "0.75 | 1.33 | 0.055 | 0.005", "1.00 | 1.77 | 0.097 | 0.000", "2.30 | 4.07 | 0.498 | 0.151", "3.57 | 6.34 | 1.175 | 0.606", "4.90 | 8.68 | 2.143 | 1.398", "6.30 | 11.17 | (3.462) | 2.597"]}, "host_crystal": {"primitive_cell_Å": ["2.7734 -2.7734 0.0000", "-2.7734 0.0000 -2.7734", "2.7734 2.7734 0.0000"], "supercell_matrix": [[3, 6, 3], [3, 0, 3], [3, 0, -3]], "nearest_image_Å": 16.6, "means_over_directions_in_HSE06": {"optical_permittivity": 12.37, "static_permittivity": 12.4}, "masses_of_one_band_and_valley_in_HSE06": {"electron": {"density_of_states": 0.33, "harmonic_mean": 0.26}, "hole": {"density_of_states": 0.46, "harmonic_mean": 0.16}}}, "notes_on_the_results": {"notes_with_values_in_HSE06_unless_they_name_another_method": ["Ge_i(+1) is never the lowest charge (a negative U), by at least 0.32 eV: +2 and 0 are equal at 0.48 eV from the valence band's edge.", "When the lowest Ge_i(+1) was given a hole, it relaxed to a state 0.11 eV above the lowest Ge_i(+2).", "In r²SCAN the level stops moving along the line before it reaches the conduction band. An excited state, which an extended curve may follow, or other motions could still take it there, so this doesn't show that electrons are captured slowly."]}, "run_times": ["HSE06 relaxation and search for lower electronic states in our DFT code, 4 runs (217 atoms): 27 to 53 s each on one H200.", "HSE06 in our DFT code: both charges' relaxations, the points of both curves, and the searches for lower electronic states (217 atoms): 333 s on one H200.", "HSE06 relaxation of the perfect supercell, and band edges in the primitive cell, in our DFT code (216 atoms): 20 s on one H200.", "HSE06 electron–phonon couplings with the band edges in our DFT code (217 atoms): 294 s on one H200.", "DD-r²SCAN in our DFT code: both charges' relaxations, the points of both curves, and the searches for lower electronic states (217 atoms): 436 s on one H200.", "DD-r²SCAN relaxation of the perfect supercell, and band edges in the primitive cell, in our DFT code (216 atoms): 28 s on one H200.", "HISS in our DFT code: both charges' relaxations, the points of both curves, and the searches for lower electronic states (217 atoms): 308 s on one H200.", "HISS relaxation of the perfect supercell, and band edges in the primitive cell, in our DFT code (216 atoms): 24 s on one H200.", "r²SCAN in our DFT code: both charges' relaxations, the points of both curves, and the searches for lower electronic states (217 atoms): 3,163 s on 32 vCPUs (AMD EPYC).", "r²SCAN relaxation of the perfect supercell, and band edges in the primitive cell, in our DFT code (216 atoms): 45 s on 32 vCPUs (AMD EPYC)."]}